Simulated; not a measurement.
{"formula": "Y2Au5Zn5", "space_group": "Pmmm", "property": "Bader charges", "method": {"name": "r²SCAN, with Bader's analysis of the density", "program": "our DFT code", "known_error": "In our tests on over 100 crystals, our DFT code's and VASP's mean charges of an element differed by 0.01 e in the median, and by about 0.3 e at most, in perchlorates, where our DFT code's match a calculation with all the electrons."}, "notes": ["Sites are numbered by element in the order of the structure's list, and are given only where an element's atoms differ by 0.05 e or more.", "A Bader charge is not an oxidation state: in a salt it's usually smaller, and in an alloy it also counts how the atoms share the space.", "Our own script averages the atoms' charges, and gives any maximum of the density on a bond between two like atoms of a non-metal or metalloid to those atoms.", "Electrons between the atoms, as in an electride, count as an atom's unless the density has a maximum there.", "The values leave out spin–orbit coupling."], "values": {"mean_charges_e": {"Y": 1.8, "Au": -0.9, "Zn": 0.18}, "charges_of_unlike_sites_e": {"Au1": -0.81, "Au2": -0.83, "Au3": -1.01, "Zn1": 0.07, "Zn2": 0.2}, "mean_basin_volumes_Å3": {"Y": 16.3, "Au": 22.2, "Zn": 15.1}}, "structure": {"cell": {"a": 4.475, "b": 5.232, "c": 9.35}, "sites": [["Y", "1a", 0, 0, 0], ["Y", "1g", 0, 0.5, 0.5], ["Au", "1d", 0.5, 0, 0.5], ["Au", "2q", 0, 0, 0.32], ["Au", "2r", 0, 0.5, 0.1655], ["Zn", "1f", 0.5, 0.5, 0], ["Zn", "4v", 0.5, 0.2506, 0.2469]], "relaxed_in": "r²SCAN", "starting_structure": "a calculated one from the Alexandria database"}, "ground_state": {"method": "r²SCAN", "program": "our DFT code", "energy_above_hull_meV_per_atom": 24, "magnetic_order": "none"}, "run_times": {"this_property": ["Our DFT code, r²SCAN single point with Bader charges (12 atoms, 392 k-points): 54 s on 4 vCPUs (AMD EPYC)."]}}